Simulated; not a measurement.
{"formula": "CaGa2As2", "space_group": "P6_3/mmc", "property": "surface energy and band edges", "of": {"face": "(1 0 -1 0)", "termination": "Ga (out of GaAs), with As (out of GaAs) at 1.15 Å and Ca at 2.29 Å beneath it as cut"}, "method": {"name": "r²SCAN on a slab, with HSE06 for the band edges that are marked so", "program": "dft", "known_error": "In our tests on ten faces, ionisation energies were on average 0.4 eV off in HSE06 and 0.8 in r²SCAN, and up to 1.1 and 1.7 too low (MgO), and seven faces' affinities 0.3 and 0.4 eV off on average, and up to 0.9 and 1.2; the surface energy is untested."}, "notes": ["The band edges given are the crystal's own.", "The surface stress is rough: in our test on one face of a metal, it went from 0.8 to 1.9 N/m with the mesh and the thickness.", "The cut isn't flat, but goes round some atoms.", "The cut breaks 6.0 Ca–As (3.00 Å) and 6.0 Ga–As (2.52 Å) bonds per nm², for the two new faces together.", "The slab is bare and stoichiometric. A learned potential (PET-OMat) chose its cut and starting positions, from which r²SCAN relaxed it, with its middle held. A reconstruction may have been missed."], "caution": "Some of these results are doubtful; see the notes after them.", "values": {"surface_energy_J_per_m2": 0.74, "ionisation_energy_eV": 2.92, "electron_affinity_eV": 2.66, "ionisation_energy_hse06_eV": 2.91, "electron_affinity_hse06_eV": 2.43, "work_function_eV": 3.69, "gap_at_face_eV": 0.0, "tensile_surface_stress_averaged_over_directions_N_per_m": 0.6, "outer_atoms_move_out_from_slab_middle_A": {"Ga": -0.7}}, "structure": {"cell": {"a": 3.975, "c": 16.729}, "sites": [["Ca", "2a", 0, 0, 0], ["Ga", "4f", "1/3", "2/3", 0.1769], ["As", "4f", "1/3", "2/3", 0.6153]], "relaxed_in": "r²SCAN", "starting_structure": "a guess, made by putting other elements into another crystal's structure, and relaxing or resizing it with learned potentials", "slab": {"atoms": 50, "thickness_A": 17.2, "surface_cell": {"a": 3.97, "b": 16.73, "gamma": 90.0}}}, "ground_state": {"method": "r²SCAN", "program": "dft", "energy_above_hull_meV_per_atom": 0, "magnetic_order": "none"}, "notes_on_the_results": {"notes": ["The face has states of its own at the Fermi level. Moments or a larger reconstruction could open a gap and lower the energy.", "In the slab's middle the Fermi level lies 0.8 eV under the crystal's gap. In a thick crystal, charge would pass between the face and the inside and bend the bands, so the ionisation energy and the affinity may be too low by about as much.", "HSE06 was run on a mesh that is coarse for a slab with no gap, so its band edges are less sure.", "The remaining notes are on the crystal's structure and ground state.", "In r²SCAN, a gap as narrow as this crystal's is often half the real one, or less."]}, "run_times": {"this_property": ["The learned potential PET-OMat, first guess at the structure, which DFT may not use (10 atoms): 10 s on 4 vCPUs (AMD EPYC).", "The learned potential PET-OMat, screening and relaxations of candidate slabs, 3 runs (at most 128 atoms): from 47 s (1 face) to 7.1 min (14 faces) on 16 vCPUs, summing to 10 min.", "r²SCAN relaxation in a fixed cell, 8 runs (cell with vacuum): from 30 s (30 atoms, 12 k-points, 6 steps) to 16 min (120 atoms, 20 k-points, 8 steps) on 16 vCPUs, summing to 28 min.", "r²SCAN single point, 11 runs: from 19 s (20 atoms, 120 k-points) to 18 min (120 atoms, 28 k-points, cell with vacuum) on 16 vCPUs (Intel Xeon), summing to 47 min.", "r²SCAN single point, 5 runs: from 18 s (20 atoms, 15 k-points, cell with vacuum) to 95 s (10 atoms, 1,064 k-points) on 4 vCPUs (Intel Xeon), summing to 3.9 min.", "HSE06 single point with band energies (10 atoms, 98 k-points, bands at 1 k-point): 29 s on 16 vCPUs (Intel Xeon).", "HSE06 single point with band energies (10 atoms, 98 k-points, bands at 3 k-points): 40 s on 16 vCPUs (AMD EPYC).", "r²SCAN single point with band energies, 2 runs (10 atoms, bands at 1 k-point): 7 s (98 k-points) and 8 s (128 k-points) on 4 vCPUs (Intel Xeon).", "r²SCAN single point with band energies (40 atoms, 40 k-points, bands at 26 k-points, cell with vacuum): 2.2 min on 16 vCPUs (Intel Xeon).", "HSE06 single point, 3 runs (cell with vacuum): from 1.8 min (20 atoms, 15 k-points) to 21 min (80 atoms, 6 k-points) on 16 vCPUs (Intel Xeon), summing to 26 min.", "Together these used 31 vCPU-hours.", "These runs were for 4 cuts of its faces together."]}}